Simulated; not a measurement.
{"formula": "Ba2LaIrO6", "space_group": "R-3", "property": "magnetic ground state among collinear orders", "method": {"name": "r²SCAN", "program": "dft", "known_error": "On oxides and halides that come out as metals without a U in our tests, it told rightly whether a magnet has a net moment or is an antiferromagnet in 25 of 44, and gave moments to 32 of 38 that have no magnetic order. Its competing phases and elements may have used one too. Put on one zero, their energies agreed within 0.13 meV per atom in nine of ten, but about one magnetic run in fifty ended in another state."}, "notes": ["The moments are spins alone, and a site's is that within a sphere whose radius is about 0.4 of its atom's shortest bond. That holds only a third to three quarters of a 4d or 5d ion's spin.", "The values with spin–orbit coupling rest on a further run, with no atom moved and the spins started along c. All the others leave it out.", "Without a U, r²SCAN can turn an insulating oxide or halide with moments into a metal.", "The magnetic orders were compared without spin–orbit coupling, which is strong on Ir, and can change which is lowest.", "r²SCAN can give a metal moments that are too large, or that the real one lacks, and can choose the wrong order."], "caution": "Some of these results are doubtful; see the notes after them.", "values": {"magnetic_order": "ferromagnetic", "kind_of_order_is_decided_in_this_method": true, "net_moment_μB_per_formula_unit": 2.0, "magnetisation_T": 0.15, "site_moments_μB": {"Ir": 0.88, "O": 0.11}, "spin_polarisation_at_fermi_level_percent": -100, "whole_band_gap_of_the_insulating_spin_eV": 3.38, "with_spin_orbit": {"sizes_of_spin_moments_μB": {"Ir": 0.76}, "net_spin_moment_μB_per_formula_unit": 1.75}, "without_it_on_the_same_k_points": {"sizes_of_spin_moments_μB": {"Ir": 0.87}, "net_spin_moment_μB_per_formula_unit": 2.0}, "list_of_orders": [{"order": "parallel spins", "energy_meV_per_magnetic_atom": 0}, {"order": "spins opposed in 1/6 of the Ir–Ir pairs at 6.03 Å", "energy_meV_per_magnetic_atom": 12.6}, {"order": "spins opposed in 1/3 of the Ir–Ir pairs at 6.03 Å", "energy_meV_per_magnetic_atom": 25}, {"order": "spins opposed in all of the Ir–Ir pairs at 6.03 Å", "energy_meV_per_magnetic_atom": 33}]}, "structure": {"cell": {"a": 6.095, "c": 14.675}, "sites": [["Ba", "6c", 0, 0, 0.2519], ["La", "3a", 0, 0, 0], ["Ir", "3b", 0, 0, 0.5], ["O", "18f", 0.0312, 0.4758, 0.2432]], "relaxed_in": "r²SCAN", "starting_structure": "a calculated one from the Materials Project"}, "ground_state": {"method": "r²SCAN", "program": "dft", "energy_above_hull_meV_per_atom": 0}, "notes_on_the_results": {"notes": ["By their coarse meshes of k-points, the list's energies can be several meV off.", "The polarisation is averaged over about 0.1 eV, and is negative since it favours the minority spin.", "This is the lowest state found from eight collinear starts. The list's distances and energies, per Ir, are from rougher runs with fewer k-points, on the structure relaxed from parallel spins. With the two compared states relaxed and with the full k-points, the best other state of short period lies 23 meV per Ir higher. An order that turns over less often, as with two layers up and two down, lies closer to parallel spins, at +12.4 meV per Ir with the full k-points, but isn't counted as the best other state. The list leaves out further states, from +34 up.", "The Ir ions lie on a symmetry axis and, by a rough count from the net moment, may have their d level partly filled. Uniform strains that split it led to no clearly lower state, but no run started from a Jahn–Teller distortion that alternates from ion to ion. So r²SCAN could have missed a gap that needs such a distortion, or an order of the orbitals or charges.", "It is a half-metal, with its gap in the majority spin.", "Spin–orbit coupling takes the ground state's density of states at the Fermi level from 0.28 to 0.19 per eV per atom.", "By the formula's charges, its Ir has four 5d electrons, and in an octahedron spin–orbit coupling usually leaves such an ion with no moment (J = 0). So the real crystal may well have no moments on Ir, and no order of them. In our tests K₂OsBr₆ and Ba₂YIrO₆ kept their moments even with the coupling, though both are really non-magnetic (Warzanowski et al., doi:10.1103/PhysRevB.108.125120, 2023; and Hammerath et al., arXiv:1707.06027, 2017)."]}}